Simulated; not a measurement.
{"formula": "Ti6RhAl2", "space_group": "P-62m", "property": "Bader charges", "method": {"name": "r²SCAN, with Bader's analysis of the density", "program": "our DFT code", "known_error": "In our tests on over 100 crystals, our DFT code's and VASP's mean charges of an element differed by 0.01 e in the median, and by about 0.3 e at most, in perchlorates, where our DFT code's match a calculation with all the electrons."}, "notes": ["Sites are numbered by element in the order of the structure's list, and are given only where an element's atoms differ by 0.05 e or more.", "A Bader charge is not an oxidation state: in a salt it's usually smaller, and in an alloy it also counts how the atoms share the space.", "Our own script averages the atoms' charges, and gives any maximum of the density on a bond between two like atoms of a non-metal or metalloid to those atoms.", "Electrons between the atoms, as in an electride, count as an atom's unless the density has a maximum there."], "caution": "The crystal's structure or ground state is in some doubt; see the notes after the results.", "values": {"mean_charges_e": {"Ti": 0.88, "Rh": -2.29, "Al": -1.5}, "charges_of_unlike_sites_e": {"Ti1": 0.82, "Ti2": 0.94}, "mean_basin_volumes_Å3": {"Ti": 13.3, "Rh": 24.4, "Al": 23.0}}, "structure": {"cell": {"a": 7.539, "c": 3.047}, "sites": [["Ti", "3f", 0.3955, 0, 0], ["Ti", "3g", 0.7321, 0, 0.5], ["Rh", "1a", 0, 0, 0], ["Al", "2d", "1/3", "2/3", 0.5]], "relaxed_in": "r²SCAN", "starting_structure": "a calculated one from the Alexandria database"}, "ground_state": {"method": "r²SCAN", "program": "our DFT code", "energy_above_hull_meV_per_atom": 67, "magnetic_order": "antiferromagnetic"}, "notes_on_the_results": {"notes": ["The remaining notes are on the crystal's structure and ground state.", "Only some starts reach its moments, and DFT often gives such a metal moments that the real one lacks, so this one's may not be real.", "In its magnetic order, a distortion shifts atoms by up to 0.01 Å, which is averaged out in the structure that is given."]}, "run_times": {"this_property": ["Our DFT code, r²SCAN single point with Bader charges (18 atoms, 392 k-points, spin-polarised): 2.9 min on 16 vCPUs (AMD EPYC)."]}}